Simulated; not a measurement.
{"reaction": "[Fe(H₂O)₆]²⁺ + C₆H₄O₂²⁻ ⇌ [Fe(C₆H₄O₂)(H₂O)₄] + 2 H₂O", "what": "Binding of C₆H₄O₂²⁻, to give Fe(II) with 1 × catecholate, at a net charge of 0", "ligand": {"name": "catecholate", "as_a_neutral_molecule": "C₆H₆O₂", "SMILES_without_its_movable_protons,_and_with_its_donors_numbered": "[O-:1]c1ccccc1[O-:2]"}, "about": "An equilibrium in water at 25 °C and infinite dilution, of the sort that decides what wet etches, cleans and polishes dissolve and keep in solution. A complex here has one central atom, and is given in its lowest form found, with whatever number of bound waters that has. Ions and ligands are crossed to fill series, so many of these species would really precipitate, polymerise or react further, or form too slowly to be seen, and none of that is considered.", "series": ["Binding of C₆H₄O₂²⁻, to give M(II) with 1 × catecholate, at a net charge of 0", "Binding of L, with a charge of −2, to give Fe(II) with 1 × L, at a net charge of 0", "Binding of C₆H₄O₂²⁻, to give Fe(II) with n × catecholate, at a net charge of +2 − 2n"], "method": {"solvent": "There are two models of the water, both inside a continuum. The fuller one gives each solute 12 explicit outer waters, beyond any that are bound to its centre. The other has no outer waters. The continuum has no hydrogen bonds, and hydrates small or highly charged ions too weakly, so without outer waters a reaction that neutralises charge is often too favourable by many powers of ten.", "structures": "The learned potential OrbMol-v2, with a cheap continuum and corrections from DFT, searched the number of bound waters, the donors, the protons' places, the shape and the conformation. The lowest forms were then relaxed in B3LYP-D4 by PySCF, in C-PCM water with SMD's radii, with def2-SVP on H to F, def2-TZVP on heavier atoms (less the main groups' f functions), and diffuse functions on N, chalcogens and halogens. They were ranked by their free energy in ωB97M-V, the main method, less 8 kJ/mol for each bound water, which is our estimate of its gain from outer waters. The lowest was given outer waters, as were any close second and any likely form with one or two more bound waters, which may last only among outer ones. The lowest of those was then taken, by that method and the potential's vibrations, or by DFT's own where those were in doubt. It's used in every method. The model with no outer waters uses the form from which that cluster was begun, which needn't be its own lowest. Except under its clusters, a species is described below as it is with no outer waters.", "outer_waters": "The learned potential searched about 250 arrangements of the outer waters on that form, and B3LYP-D4 relaxed the whole of the likeliest cluster in which the solute keeps its protons and ligands. Its vibrations are from one-sided differences of DFT's forces, less the potential's estimate of their anharmonic error. A solute X has the chemical potential of X(H₂O)₁₂, less that of (H₂O)₁₂ at a twelfth of the liquid's concentration. One minimum so stands for the liquid's many arrangements. Bound waters may come off as it relaxes, which leaves more than 12 outer ones, and those further ones are subtracted at water's own chemical potential. The solute's conformation isn't searched again among the waters, so it may keep an inner hydrogen bond that they would really open. A free ligand, or an ion with only water's ligands, usually has the mean of two or three independent searches. Any CCSD(T) value with outer waters is ωB97M-V's, plus what CCSD(T) changes in the reaction without them, in which each proton is for this counted as H₃O⁺ less H₂O. There is none if a species has another form among the waters.", "free_energies": "All methods share the terms for nuclear motion: a rigid rotor with B3LYP-D4's unscaled harmonic vibrations, from differences of its forces, with Grimme's free-rotor entropy for modes under about 100 cm⁻¹. Small imaginary wavenumbers, which waters' nearly free turns often give, count as real. The terms include the spin's multiplicity and the symmetry number, which for a complex and its clusters is that of its donors on the nearest ideal polyhedron, halved if it's chiral and its ligand isn't. A linear complex has the whole molecule's, if that is larger. Other forms, conformers and orbital degeneracy aren't counted. Solutes are at 1 mol/L, and water is the pure liquid.", "energies": "Final energies are single points by PySCF, in the def2-TZVPD basis with density fitting, in SMD's continuum of water at 25 °C, with SMD18's radii for Br and I and at least 2 Å for each metal. Elements past Kr have def2's scalar-relativistic core potentials, and there is no other relativity, no spin–orbit coupling and no counterpoise correction. The second continuum is C-PCM, with 1.2 times the van der Waals radii (1.32 Å for H, and at least 2.4 Å for metals) and no surface tensions. The values in a vacuum are on the same structures. There most ions with two or more negative charges don't bind their last electrons, which only the basis holds in. Open shells are unrestricted. Several fillings of the centre's open shell were tried where its levels lie close.", "water": "With outer waters, a water molecule's chemical potential is the step from (H₂O)₁₂ to (H₂O)₁₃, by the means of about 16 searches of each. Without them, it's that of one molecule in the continuum, at 55.34 mol/L.", "properties": "Charges, spins and Wiberg's bond orders are of ωB97M-V's orbitals in SMD, in intrinsic atomic orbitals that are built on the free atoms' Hartree–Fock orbitals. The frontier levels are that calculation's too, where the lowest empty one is often a diffuse state, and the dipole is about the centre of mass.", "tests": "Of 464 species that were searched again with twice the starts, 13 came out over 14 kJ/mol lower with outer waters, which is 2.5 powers of ten in a constant, and 13 as much higher. The largest fall was 25 kJ/mol. Of 925 searches of outer waters on ions that had several, 1 ended over 25 kJ/mol above their middle one, or the lower of two. Such a stray is left out, but wouldn't be noticed in a complex with a ligand, which nearly always has only one. In 189 reactions with no outer waters, ωB97M-V/def2-QZVPPD was 2.9 kJ/mol from the main method on average (4.2% of their free energies' mean size). In 189 reactions with no outer waters, ωB97M-V by Psi4 was 0.9 kJ/mol from the main method on average (1.3% of their free energies' mean size).", "runs": "The runs below include those on rival forms, whose warnings needn't apply to the forms that are used."}, "results": [{"model": "with 12 outer waters", "equation": "[Fe(H₂O)₆]²⁺ + C₆H₄O₂²⁻ ⇌ [Fe(C₆H₄O₂)(H₂O)₄] + 2 H₂O", "known_error": "Against 553 binding constants that were measured, or follow from measured constants, ωB97M-V's values with 12 outer waters were 2.5 powers of ten off on average (50% of their mean size), with a mean error of +1.8. The other methods' average misses were: PBE0-D3(BJ) 3.3, r²SCAN-D4 2.9, CCSD(T) 2.5 (on 131). Between like-charged cases that differ only in the ion or the ligand, the 2741 changes were off by 67% of their measured mean size, and 92% of the 1754 of a power of ten or more had the right sign. Within one oxidation state, the 2708 changes were off by 67% of their measured mean size, and 92% of the 1736 of a power of ten or more had the right sign. The check of ωB97M-V, whose marks were 2 powers of ten, 50% and 85%, was missed. For the 172 with a ligand that we class, like this one, as binding by two donors, the mean error was +2.3, with a standard deviation of 1.8. For the 77 with this case's charges, the mean error was +2.1, with a standard deviation of 2.1. For the 8 with this ion, the mean error was +4.6, with a standard deviation of 3.8. For the 9 with this ligand, the mean error was +2.7, with a standard deviation of 2.2.", "scatter": "Independent searches of one solute's outer waters scatter by about 6 kJ/mol, which here is a standard deviation of about 1.3 in the value.", "log₁₀ K of binding": {"ωB97M-V": 14.9, "PBE0-D3(BJ)": 15.0, "r²SCAN-D4": 14.4}, "agreement": "The 3 methods agree in sign, and span 0.6, or 4% of ωB97M-V's value. They share the structures and the model of the water, whose errors aren't in that spread."}, {"model": "with no outer waters", "equation": "[Fe(H₂O)₆]²⁺ + C₆H₄O₂²⁻ ⇌ [Fe(C₆H₄O₂)(H₂O)₄] + 2 H₂O", "known_error": "Against 553 binding constants that were measured, or follow from measured constants, ωB97M-V's values with no outer waters were 9.3 powers of ten off on average (185% of their mean size), with a mean error of +9.3. The other methods' average misses were: PBE0-D3(BJ) 10.0, r²SCAN-D4 10.1, LC-ωPBE-D3(BJ) 10.4, CCSD(T) 9.1 (on 188). Between like-charged cases that differ only in the ion or the ligand, the 2741 changes were off by 121% of their measured mean size, and 93% of the 1754 of a power of ten or more had the right sign. Within one oxidation state, the 2708 changes were off by 120% of their measured mean size, and 93% of the 1736 of a power of ten or more had the right sign. The check of ωB97M-V, whose marks were 2 powers of ten, 50% and 85%, was missed. For the 172 with a ligand that we class, like this one, as binding by two donors, the mean error was +9.8, with a standard deviation of 4.6. For the 77 with this case's charges, the mean error was +10.2, with a standard deviation of 3.4. For the 8 with this ion, the mean error was +8.9, with a standard deviation of 8.7. For the 9 with this ligand, the mean error was +15.7, with a standard deviation of 6.3.", "log₁₀ K of binding": {"ωB97M-V": 24.1, "PBE0-D3(BJ)": 24.0, "r²SCAN-D4": 25.0, "LC-ωPBE-D3(BJ)": 24.8}, "agreement": "The 4 methods agree in sign, and span 1.0, or 4% of ωB97M-V's value. They share the structures and the model of the water, whose errors aren't in that spread.", "in_another_continuum": {"ωB97M-V in C-PCM": 32.6}}], "free_energy's_parts_kJ_per_mol": {"ωB97M-V energy in a vacuum": -1641.2, "ωB97M-V SMD solvation": 1517.1, "B3LYP-D4 nuclear motion, with spin and symmetry": -13.2, "total with no outer waters": -137.3, "ωB97M-V change to the model with outer waters": 52.1, "total with 12 outer waters": -85.2}, "species": [{"species": "[Fe(H₂O)₆]²⁺", "spin": "quintet", "spins_tried": ["quintet"], "ωB97M-V_⟨S²⟩": 6.005, "coordination_number": 6, "shape": "octahedral", "bonds_to_the_centre": [{"donor": "H₂O", "B3LYP-D4_lengths_Å": [2.141, 2.148, 2.154, 2.154, 2.155, 2.157], "ωB97M-V_bond_orders": [0.17, 0.17, 0.16, 0.16, 0.16, 0.16]}], "ωB97M-V_charges_e": {"Fe": 1.45, "H₂O, on average": 0.09}, "ωB97M-V_spin_on_the_centre": 3.8, "most_positive_proton": {"on": "O", "ωB97M-V_charge_e": 0.437, "B3LYP-D4_bond_length_Å": 0.971}, "ωB97M-V_levels_eV": {"highest filled": -8.986, "lowest empty": 0.289}, "ωB97M-V_dipole_D": 6.34, "ωB97M-V_SMD_solvation_energy_kJ_per_mol": -913.9, "B3LYP-D4_zero_point_energy_kJ_per_mol": 380.4, "symmetry_number": 24, "searched": {"relaxations by the learned potential": 264, "constitutions ranked by DFT": 10, "forms that DFT began to relax": 6}, "other_forms": [{"form": "[Fe(H₂O)₅]²⁺", "spin": "quintet", "shape": "trigonal bipyramidal", "donors": {"H₂O": 5}, "free_energy_above_it_with_no_outer_waters_kJ_per_mol": {"ωB97M-V": 20.1, "PBE0-D3(BJ)": 16.0, "r²SCAN-D4": 21.0, "LC-ωPBE-D3(BJ)": 14.2}}], "its_clusters_with_outer_waters": [{"hydrogen_bonds_given_to_the_outer_waters": 12, "hydrogen_bonds_taken_from_them": 2, "ωB97M-V_charge_on_them_e": 0.67, "B3LYP-D4_bonds_to_the_centre_Å": {"H₂O": [2.131, 2.146, 2.166, 2.175, 2.197, 2.209]}, "ωB97M-V_chemical_potential_less_that_with_no_outer_waters_kJ_per_mol": -25.3}, {"hydrogen_bonds_given_to_the_outer_waters": 11, "hydrogen_bonds_taken_from_them": 3, "ωB97M-V_charge_on_them_e": 0.6, "B3LYP-D4_bonds_to_the_centre_Å": {"H₂O": [2.154, 2.155, 2.157, 2.172, 2.178, 2.193]}, "ωB97M-V_chemical_potential_less_that_with_no_outer_waters_kJ_per_mol": -16.6}, {"hydrogen_bonds_given_to_the_outer_waters": 12, "hydrogen_bonds_taken_from_them": 3, "ωB97M-V_charge_on_them_e": 0.61, "B3LYP-D4_bonds_to_the_centre_Å": {"H₂O": [2.089, 2.152, 2.157, 2.18, 2.237, 2.241]}, "ωB97M-V_chemical_potential_less_that_with_no_outer_waters_kJ_per_mol": -15.1}]}, {"species": "C₆H₄O₂²⁻", "spin": "singlet", "ωB97M-V_most_negative_donor's_charge_e": -0.92, "ωB97M-V_levels_eV": {"highest filled": -6.271, "lowest empty": 1.374}, "ωB97M-V_dipole_D": 12.17, "ωB97M-V_SMD_solvation_energy_kJ_per_mol": -926.7, "B3LYP-D4_zero_point_energy_kJ_per_mol": 218.0, "symmetry_number": 2, "searched": {"relaxations by the learned potential": 132, "constitutions ranked by DFT": 1, "forms that DFT began to relax": 3}, "its_clusters_with_outer_waters": [{"hydrogen_bonds_given_to_the_outer_waters": 0, "hydrogen_bonds_taken_from_them": 6, "ωB97M-V_charge_on_them_e": -0.68, "ωB97M-V_chemical_potential_less_that_with_no_outer_waters_kJ_per_mol": -67.7}, {"hydrogen_bonds_given_to_the_outer_waters": 0, "hydrogen_bonds_taken_from_them": 6, "ωB97M-V_charge_on_them_e": -0.68, "ωB97M-V_chemical_potential_less_that_with_no_outer_waters_kJ_per_mol": -67.4}, {"hydrogen_bonds_given_to_the_outer_waters": 0, "hydrogen_bonds_taken_from_them": 6, "ωB97M-V_charge_on_them_e": -0.65, "ωB97M-V_chemical_potential_less_that_with_no_outer_waters_kJ_per_mol": -65.4}]}, {"species": "[Fe(C₆H₄O₂)(H₂O)₄]", "spin": "quintet", "spins_tried": ["quintet"], "ωB97M-V_⟨S²⟩": 6.006, "coordination_number": 6, "shape": "octahedral", "opposite_each_other": ["H₂O and H₂O", "H₂O and phenolic O of C₆H₄O₂", "H₂O and phenolic O of C₆H₄O₂"], "bonds_to_the_centre": [{"donor": "phenolic O of C₆H₄O₂", "B3LYP-D4_lengths_Å": [2.048, 2.057], "ωB97M-V_bond_orders": [0.26, 0.25]}, {"donor": "H₂O", "B3LYP-D4_lengths_Å": [2.2, 2.218, 2.232, 2.249], "ωB97M-V_bond_orders": [0.14, 0.13, 0.13, 0.12]}], "ωB97M-V_charges_e": {"Fe": 1.39, "C₆H₄O₂": -1.69, "H₂O, on average": 0.07}, "ωB97M-V_spin_on_the_centre": 3.76, "most_positive_proton": {"on": "O", "ωB97M-V_charge_e": 0.43, "B3LYP-D4_bond_length_Å": 0.971}, "ωB97M-V_levels_eV": {"highest filled": -6.963, "lowest empty": 0.54}, "ωB97M-V_dipole_D": 19.39, "ωB97M-V_SMD_solvation_energy_kJ_per_mol": -261.9, "B3LYP-D4_zero_point_energy_kJ_per_mol": 476.2, "symmetry_number": 2, "searched": {"relaxations by the learned potential": 528, "constitutions ranked by DFT": 65, "forms that DFT began to relax": 16}, "other_forms": [{"form": "[Fe(C₆H₄O₂)(H₂O)₃]", "spin": "quintet", "shape": "trigonal bipyramidal", "donors": {"phenolic O of C₆H₄O₂": 2, "H₂O": 3}, "free_energy_above_it_with_no_outer_waters_kJ_per_mol": {"ωB97M-V": 4.3, "PBE0-D3(BJ)": 0.3, "r²SCAN-D4": 6.0, "LC-ωPBE-D3(BJ)": -1.7}}, {"form": "[Fe(C₆H₅O₂)(OH)(H₂O)₂]", "spin": "quintet", "shape": "trigonal bipyramidal", "donors": {"phenolic O of C₆H₅O₂": 1, "phenolic OH of C₆H₅O₂": 1, "OH": 1, "H₂O": 2}, "the_ligands'_movable_protons_are_on": {"phenolic O, bound to the centre": 1}, "free_energy_above_it_with_no_outer_waters_kJ_per_mol": {"ωB97M-V": 5.4, "PBE0-D3(BJ)": 4.7, "r²SCAN-D4": 10.9, "LC-ωPBE-D3(BJ)": -1.0}}], "B3LYP-D4_harmonic_wavenumbers_cm⁻¹": "30 48 59 70 84 90 100 113 115 118 123 127 145 178 198 204 248 253 257 299 314 326 345 347 366 449 470 473 482 494 499 512 585 596 613 747 758 797 857 871 926 967 1040 1103 1139 1229 1284 1286 1357 1467 1514 1576 1580 1581 1583 1603 1608 3149 3154 3165 3179 3756 3757 3758 3759 3831 3832 3834 3835", "B3LYP-D4_atoms_Å": "Fe 0.000 0.000 0.000; O 1.692 0.724 -0.898; C 1.648 0.616 -2.229; C 2.686 1.029 -3.078; C 2.579 0.891 -4.473; C 1.426 0.336 -5.033; C 0.374 -0.085 -4.200; C 0.460 0.042 -2.804; O -0.504 -0.341 -1.965; H 3.586 1.463 -2.630; H 3.402 1.220 -5.115; H 1.335 0.226 -6.118; H -0.534 -0.522 -4.630; O 0.695 0.440 2.060; O -1.848 -0.880 0.806; O -1.092 1.940 0.163; O 0.815 -2.048 0.445; H -1.735 -1.673 1.355; H 1.394 -0.149 2.387; H -2.059 1.895 0.089; H 0.499 -2.721 -0.180; H 1.034 1.339 2.203; H 1.783 -2.084 0.378; H -0.925 2.482 0.950; H -2.413 -0.286 1.327", "its_clusters_with_outer_waters": [{"hydrogen_bonds_given_to_the_outer_waters": 8, "hydrogen_bonds_taken_from_them": 5, "ωB97M-V_charge_on_them_e": 0.04, "B3LYP-D4_bonds_to_the_centre_Å": {"phenolic O of C₆H₄O₂": [2.085, 2.132], "H₂O": [2.151, 2.178, 2.212, 2.26]}, "ωB97M-V_chemical_potential_less_that_with_no_outer_waters_kJ_per_mol": -51.8}], "the_first_cluster's_B3LYP-D4_atoms_Å": "Fe 0.000 0.000 0.000; O 1.767 0.646 -0.899; C 1.745 0.539 -2.241; C 2.724 1.109 -3.068; C 2.640 0.980 -4.465; C 1.578 0.278 -5.040; C 0.592 -0.297 -4.222; C 0.656 -0.170 -2.829; O -0.256 -0.703 -1.996; H 3.551 1.654 -2.608; H 3.411 1.430 -5.096; H 1.510 0.173 -6.126; H -0.243 -0.850 -4.661; O 0.507 0.706 1.997; O -1.949 -0.582 0.700; O -0.954 1.998 -0.456; O 0.711 -1.932 0.811; H -2.193 -1.538 0.587; H 1.376 0.332 2.266; H -1.925 1.890 -0.577; H 0.859 -2.565 0.078; H 0.557 1.687 2.047; H 1.561 -1.790 1.282; H -0.808 2.607 0.296; H -2.655 -0.063 0.254; O -2.773 -0.626 -2.857; H -1.815 -0.663 -2.572; H -3.104 -1.535 -2.689; O -1.287 -4.628 -3.171; H -0.595 -4.176 -2.622; H -1.268 -5.555 -2.889; O 0.517 -3.213 -1.677; H 1.376 -3.260 -2.122; H 0.191 -2.277 -1.843; O 0.317 3.466 -2.508; H -0.171 2.929 -1.844; H 0.873 2.815 -2.969; O 2.790 -0.816 2.273; H 3.319 -1.103 3.031; H 3.428 -0.449 1.601; O 2.240 3.198 -0.295; H 2.077 2.225 -0.472; H 1.814 3.629 -1.060; O 4.920 2.898 0.216; H 5.111 3.299 1.076; H 3.984 3.144 0.019; O -3.441 -3.281 -2.246; H -4.276 -3.712 -2.483; H -2.720 -3.839 -2.643; O 4.162 0.174 0.197; H 3.286 0.329 -0.254; H 4.537 1.077 0.287; O -2.593 -3.178 0.356; H -3.293 -3.473 0.957; H -2.981 -3.254 -0.551; O -3.477 1.049 -0.904; H -3.347 0.451 -1.694; H -4.396 1.354 -0.921; O 0.326 3.391 1.595; H 1.088 3.479 0.965; H 0.329 4.181 2.155"}], "run_times": ["a search by a learned potential (OrbMol-v2, with a cheap continuum), with single points by B3LYP-D4 in C-PCM water in PySCF, 4 runs (3 to 28 atoms): 18 to 1,478 s each on 8 vCPUs (AMD EPYC, Intel Xeon).", "relaxation of the likeliest forms by B3LYP-D4 in C-PCM water, in PySCF, 3 runs (19 to 22 atoms): 278 to 1,075 s each on 8 vCPUs (AMD EPYC).", "a search by a learned potential (OrbMol-v2, with a cheap continuum), with single points and forces by B3LYP-D4 in C-PCM water in PySCF, 3 runs (22 to 28 atoms): 222 to 2,047 s each on 8 vCPUs (AMD EPYC, Intel Xeon).", "relaxation of the likeliest forms by B3LYP-D4 in C-PCM water, in PySCF, 2 runs (3 to 12 atoms): 17 to 85 s each on 4 vCPUs (AMD EPYC).", "vibrations by B3LYP-D4 in C-PCM water, in PySCF, 2 runs (3 to 12 atoms): 5 to 221 s each on 4 vCPUs (AMD EPYC).", "def2-TZVPD single points in PySCF, in four functionals in SMD water, and in ωB97M-V also in C-PCM and a vacuum, 14 runs (3 to 25 atoms): 11 to 1,914 s each on 4 vCPUs (AMD EPYC, Intel Xeon).", "vibrations by B3LYP-D4 in C-PCM water, in PySCF, 6 runs (16 to 25 atoms): 232 to 1,373 s each on 16 vCPUs (AMD EPYC, Intel Xeon).", "a search of outer waters by a learned potential (OrbMol-v2, with a cheap continuum), 7 runs (48 to 61 atoms): 600 to 1,534 s each on 32 vCPUs (AMD EPYC, Intel Xeon).", "relaxation with outer waters by B3LYP-D4 in C-PCM water, in PySCF, 6 runs (48 to 55 atoms): 545 to 2,263 s each on 16 vCPUs (AMD EPYC, Intel Xeon).", "vibrations with outer waters by B3LYP-D4 in C-PCM water, in PySCF, 20 runs (48 to 61 atoms): 985 to 2,515 s each on 32 vCPUs (AMD EPYC, Intel Xeon).", "def2-TZVPD single points in PySCF, in three functionals in SMD water, 6 runs (48 to 55 atoms): 778 to 1,349 s each on 16 vCPUs (AMD EPYC, Intel Xeon).", "relaxation of the likeliest forms by B3LYP-D4 in C-PCM water, in PySCF, 3 runs (25 to 28 atoms): 818 to 2,322 s each on 16 vCPUs (AMD EPYC, Intel Xeon).", "def2-TZVPD single points in PySCF, in four functionals in SMD water, and in ωB97M-V also in C-PCM and a vacuum, 2 runs (28 atoms): 979 to 1,264 s each on 8 vCPUs (AMD EPYC, Intel Xeon).", "relaxation with outer waters by B3LYP-D4 in C-PCM water, in PySCF (61 atoms): 1,847 s on 32 vCPUs (Intel Xeon).", "def2-TZVPD single points in PySCF, in three functionals in SMD water (61 atoms): 1,580 s on 32 vCPUs (AMD EPYC)."]}